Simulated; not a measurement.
{"step": "Mo(N(CH3)2)2* → Mo(N(CH3)2)* + N(CH3)2*", "face": "β-Mo₂N(001)", "about": "Part of a network of reactions for the thermal atomic layer deposition of Mo2N on itself. The slab was cut from the crystal at rev-vdW-DF2's lattice (a = 4.244, c = 7.987 Å), and is 10.3 Å thick, with its lowest 67% of atoms held and Mo and N outermost. In rev-vdW-DF2 it had the lowest surface energy of 12 endings with the film's own formula, of 8 low-index faces that aren't polar, each in its smallest cell. In rev-vdW-DF2's tests of this slab with Cl, CO and an adatom, a finer k-mesh than the energies' moved an energy of adsorption by up to 0.03 eV (1.3%), a wider cell (where the site was the same) by 0.01 eV (0.4%), and more held layers by 0.01 eV (0.6%), where the percentages are of those energies' mean size. In rev-vdW-DF2 3.5% of the bulk crystal's phonon modes are imaginary, down to 125i cm⁻¹, so it may distort, though this slab didn't. By that functional's static energies this ending would take up more N wherever the film is stable, so a lone fragment here binds to a face that would probably be partly covered. Vibrations are taken on a rigid slab, so by the reduced mass the stretch of a bond to one of its N, other than H's, can be a quarter or more too low. The film is taken to be this form of the crystal, though it may grow in another, or be amorphous.", "method": "Plane-wave PAW DFT in our DFT code. rev-vdW-DF2 made the structures and vibrations, from starts that learned potentials proposed, and r²SCAN+rVV10, optB88-vdW and RPBE are single points on those structures. optB88-vdW is close kin to rev-vdW-DF2, so their agreement shows little, and RPBE has no dispersion, so it binds large fragments too weakly. A star marks what is adsorbed. Each fragment is alone in its cell on a clean face, where a film that grows is crowded and rough. Energies are electronic, with no zero-point energy unless they say so. The slab is Mo72N36, with its lowest 72 atoms held, in a cell of 1.08 nm² by 27.5 Å, with a dipole correction. Its k-mesh is 2×2 shifted for structures and 3×3 shifted for energies, which are extrapolated from a Gaussian smearing of 0.2 eV. Each energy had a search for lower electronic states. rev-vdW-DF2's also tested for a magnet, and the other methods have spin only where it found one. Wavenumbers are with the slab held still, so by the reduced mass the stretch of a bond to one of its atoms is too low, by up to about half where that atom is much the lighter. Reactants and products are each at their lowest found, and apart, from runs that aren't among those timed here. Atoms count as bonded within 1.22 times the sum of their covalent radii plus 0.1 Å, and hollows of different stacking aren't told apart.", "search": "The learned potential PET-MAD began 18 scans and 40 guesses with the bonds half made, and refined the lowest, which it also tried at 24 other places. Another learned potential climbed from 32 copies of the lowest tops. DFT tried 4 of the lowest paths, and a lower one may exist. Moves between sites and conformers are taken to be faster than the step. One calculator jumped between all these structures, which is the likely cause of any warning on its trajectory's energy.", "known_errors": ["Against 15 barriers of small molecules on Ru, Rh, Ir and NiAl, derived from measurements (three are those of functionals that match molecular beams, one of them RPBE), the mean absolute error was 0.41 eV (46% of the mean size) in rev-vdW-DF2, 0.50 (55%) in r²SCAN+rVV10, 0.35 (39%) in optB88-vdW and 0.16 (18%) in RPBE. On average rev-vdW-DF2 put the 7 from the gas 0.56 eV (77%) too low, the 5 splittings on the surface 0.29 eV (31%) too low and the 3 recombinations 0.28 eV (22%) too high. In rev-vdW-DF2, 29 differences between them of over 0.2 eV (0.87 on average) were 58% off, and 86% had the right sign. So rev-vdW-DF2 missed our pass mark (0.2 eV and 25%, with differences under 50% off and 85% right in sign). RPBE met it. Trends between faces are barely tested. No measured case had a halogen, a precursor or a large ligand, or was on Mo or a silicide.", "In all 26 whole reactions that were checked against tabulated enthalpies (of metal halides, carbonyls and RuO₄), all four methods put the way from the gaseous precursor to the film too far uphill, by a mean 1.6 to 1.9 eV a molecule (47% to 57% of the mean size). Their spread doesn't show this error, and how it's shared among the steps is unknown.", "A random 162 steps were searched again on PET-MAD alone, about three times as hard and from another seed. In rev-vdW-DF2 its top was over 0.1 eV lower (about 14% of a typical barrier) in 24, and that much higher in 11. Only 10 of the lower ones were converged saddles that lead to the products, and those were at most 0.5 eV lower.", "As a test of the program alone, VASP made r²SCAN+rVV10 single points on the same structures for 1099 steps of smaller fragments without spin. Its barriers differed from our DFT code's by a mean 0.004 eV (0.6% of their mean size), and by at most 0.03."], "outcome": "The top is a saddle that was converged on DFT's forces, with a negative curvature along its mode. DFT relaxations from its two sides gave the structures before and after it. Those could stop at 0.05 eV/Å, so either may be a shelf and no true minimum.", "top_above_the_reactants_eV": {"rev-vdW-DF2": 1.11, "r²SCAN+rVV10": 1.11, "optB88-vdW": 1.17, "RPBE": 1.3, "range": "0.19 eV, 16% of their mean size (0.06 eV without RPBE)"}, "reaction_energy_eV": {"rev-vdW-DF2": 0.93, "r²SCAN+rVV10": 1.0, "optB88-vdW": 0.96, "RPBE": 0.9, "range": "0.10 eV, 11% of their mean size (0.07 eV without RPBE)", "signs": "agree"}, "rates": {"about": "By transition-state theory, at kT/h over the highest in free energy of the top and the two sides, with no tunnelling, diffusion or count of equivalent paths. Where two fragments meet, a constant is per site, and is to be multiplied by both coverages. The adsorbate's atoms vibrate harmonically on a rigid slab, with imaginary modes and those under 50 cm⁻¹ raised to that, which understates the entropy of what is loosely bound.", "°C": [200, 300, 400], "forward": {"rev-vdW-DF2_zero_point_change_to_the_top_eV": -0.07, "rev-vdW-DF2_prefactor_over_the_top_at_300_°C_per_s": "5.2e+12", "log10_rate_constant_per_s": {"rev-vdW-DF2": [1.6, 3.5, 4.9], "r²SCAN+rVV10": [1.5, 3.5, 4.9], "optB88-vdW": [0.9, 3.0, 4.5], "RPBE": [-0.5, 1.9, 3.5], "range": [2.1, 1.6, 1.4], "range_without_RPBE": [0.7, 0.5, 0.4]}}, "backward": {"rev-vdW-DF2_zero_point_change_to_the_top_eV": -0.05, "rev-vdW-DF2_prefactor_over_the_top_at_300_°C_per_s": "2.6e+12", "log10_rate_constant_per_s": {"rev-vdW-DF2": [11.0, 11.2, 11.4], "r²SCAN+rVV10": [11.7, 11.9, 11.9], "optB88-vdW": [10.7, 11.0, 11.2], "RPBE": [8.7, 9.3, 9.8], "range": [3.0, 2.6, 2.1], "range_without_RPBE": [1.0, 0.9, 0.7]}}}, "in_rev-vdW-DF2": {"apart": {"Mo(N(CH3)2)2*": "Mo to 4 Mo; N to 1 Mo (×2)", "Mo(N(CH3)2)*": "Mo to 4 Mo; N to 1 Mo", "N(CH3)2*": "N to 2 Mo"}, "along_the_path": {"before": {"eV_against_the_top_on_the_structures_mesh": -0.14, "parting_Mo1–C2_Å": 2.61, "bonded": "Mo to 4 Mo; N to 2 Mo; N to 1 Mo"}, "top": {"eV_against_the_top_on_the_structures_mesh": 0.0, "parting_Mo1–C2_Å": 2.96, "bonded": "Mo to 4 Mo; N to 2 Mo; N to 1 Mo"}, "after": {"eV_against_the_top_on_the_structures_mesh": -0.09, "parting_Mo1–C2_Å": 3.22, "bonded": "Mo to 5 Mo; N to 2 Mo; N to 1 Mo"}}, "at_the_top": {"bonds_to_the_slab_Å": {"Mo1–Mo(s)": [2.3, 2.66, 2.74, 3.05], "N6–Mo(s)": [2.26, 2.28], "N15–Mo(s)": [2.21]}, "own_bonds_Å": {"C2–N6": 1.47, "N6–C7": 1.47, "Mo1–N15": 2.11, "C11–N15": 1.47, "N15–C16": 1.47}, "bader_charge_e": -0.65, "bader_charges_e": {"Mo1": 0.41, "C2": 0.27, "N6": -1.06, "C7": 0.32, "C11": 0.32, "N15": -1.09, "C16": 0.28}, "work_function_eV": {"clean": 4.15, "with_it": 3.25}, "d_band_centre_of_the_bonded_atoms_when_clean_eV": -0.29, "largest_move_of_a_slab_atom_Å": 0.22, "wavenumbers_cm-1": "25 92 97 103 114 130 153 165 198 205 244 257 263 268 272 296 310 373 438 502 509 884 897 1008 1015 1032 1059 1079 1110 1113 1114 1150 1196 1340 1358 1372 1394 1397 1410 1413 1423 1429 1432 1440 1443 2688 2792 2834 2858 2859 2863 2882 2902 2916 2919 2986 3002", "structure_Å": "Mo1 0.00 0.00 1.39; C2 -2.47 1.16 2.54; H3 -2.37 0.15 2.09; H4 -3.39 1.12 3.15; H5 -1.62 1.35 3.23; N6 -2.54 2.19 1.49; C7 -2.64 3.50 2.14; H8 -3.58 4.06 1.86; H9 -1.78 4.16 1.92; H10 -2.70 3.41 3.24; C11 2.78 -0.20 2.78; H12 2.99 0.76 2.30; H13 3.73 -0.77 2.84; H14 2.43 -0.01 3.81; N15 1.77 -0.95 2.03; C16 1.39 -2.14 2.81; H17 2.24 -2.84 2.88; H18 1.10 -1.85 3.84; H19 0.55 -2.66 2.33; Mo(s) 1.92 1.69 -0.26; Mo(s) -0.95 -1.28 -0.26; Mo(s) 1.95 -1.14 -0.16; Mo(s) -1.01 1.90 -0.18; Mo(s) -3.87 1.78 -0.29"}}, "doubts": ["Some of these results are doubtful; see the notes after them."], "notes_on_the_results": {"doubts": ["On a rigid slab the saddle has no imaginary mode, so its lowest one is left out of the rates."]}, "run_times": ["a search for a fragment's poses with the learned potential PET-MAD (127 atoms): 1,287 s on 16 vCPUs (AMD EPYC).", "a search for a step's saddles with the learned potential PET-MAD (127 atoms): 1,463 s on 16 vCPUs (AMD EPYC).", "rev-vdW-DF2 search for a saddle and its ends in our DFT code, with the learned potential PET-MAD choosing the steps, 2 runs (127 atoms): 793 to 9,355 s each on 16 vCPUs (AMD EPYC).", "rev-vdW-DF2 relaxation of a slab in our DFT code (108 atoms): 56 s on 16 vCPUs (AMD EPYC).", "rev-vdW-DF2 single point on a slab in our DFT code, with a search for lower electronic states, 3 runs (108 to 127 atoms): 31 to 1,487 s each on 16 vCPUs (AMD EPYC, Intel Xeon).", "r²SCAN+rVV10 single point on a slab in our DFT code, with a search for lower electronic states, 2 runs (108 to 127 atoms): 227 to 776 s each on 16 vCPUs (AMD EPYC, Intel Xeon).", "optB88-vdW single point on a slab in our DFT code, with a search for lower electronic states, 2 runs (108 to 127 atoms): 67 to 95 s each on 16 vCPUs (AMD EPYC, Intel Xeon).", "RPBE single point on a slab in our DFT code, with a search for lower electronic states, 2 runs (108 to 127 atoms): 82 to 122 s each on 16 vCPUs (AMD EPYC, Intel Xeon).", "searches for saddles and their ends with a learned potential, and not DFT (127 atoms): 32 s on one shared H100.", "rev-vdW-DF2 force constants of an adsorbate by finite differences in our DFT code, 4 runs (127 atoms): 897 to 2,032 s each on 16 vCPUs (AMD EPYC, Intel Xeon)."]}